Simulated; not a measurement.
{"formula": "BaO2", "space_group": "Pnma", "property": "refractive index and optical absorption", "method": {"name": "r²SCAN by independent particles, moved to HSE06's gap, without excitons, local fields, phonons or spin–orbit coupling", "program": "dft", "known_error": "In our tests on 54 crystals with direct gaps over 1.2 eV, it missed the refractive index measured below the gap by 3% on average, while Abbe numbers were about a quarter too high, and absorption near the edge was often only half the measured."}, "notes": ["Coordinates of k are in the reciprocal axes of the conventional cell.", "The remaining notes are on the crystal's structure and ground state.", "The gap in r²SCAN is typically 20 to 30% too narrow, by our tests."], "values": {"refractive_index_at_long_wavelengths": 1.84, "electronic_permittivity": 3.39, "refractive_index_at_589_nm": 1.87, "refractive_index_at_589_nm_by_polarisation": {"along a": 1.89, "along b": 1.81, "along c": 1.91}, "birefringence_at_long_wavelengths": 0.089, "birefringence_at_589_nm": 0.093, "abbe_number": 43, "onset_of_direct_absorption_at_1_per_μm_eV": 5.54, "onset_above_band_gap_eV": 0.42, "onset_of_direct_absorption_at_10_per_μm_eV": 5.7, "direct_absorption_at_589_nm_per_μm": 0, "efficiency_of_an_ideal_solar_cell_0.5_μm_thick_by_direct_absorption_percent": 0.0}, "measured": ["Measured on BaO2 (I4/mmm): refractive index 1.85 (at 589 nm, greatest principal value).", "Measured on BaO2 (I4/mmm): refractive index 1.775 (at 589 nm, middle principal value)."], "structure": {"cell": {"a": 8.6, "b": 5.367, "c": 4.332}, "sites": [["Ba", "4c", 0.1238, 0.25, 0.1607], ["O", "4c", 0.3124, 0.25, 0.6013], ["O", "4c", 0.4293, 0.25, 0.8481]], "relaxed_in": "r²SCAN", "starting_structure": "a guess, made by putting other elements into another crystal's structure, and relaxing or resizing it with learned potentials"}, "ground_state": {"method": "r²SCAN", "program": "dft", "energy_above_hull_meV_per_atom": 23, "magnetic_order": "none"}, "notes_on_the_results": {"notes": ["Every transition is moved up by 1.10 eV, which makes the least direct gap 5.17 eV, as in HSE06. The band gap in HSE06 is 5.12 eV, and without phonons nothing is absorbed between the two.", "The transition across r²SCAN's least direct gap, at a point near k = (0, 0, 0.48), is forbidden or nearly so: its Kane energy 2|p|²/m is under 0.01 eV. The first transition at that point whose mean Kane energy is 1 eV or more lies 0.41 eV higher.", "Direct absorption that is under 1 per μm, but can still matter in a thick piece, begins at the least direct gap of 5.17 eV.", "The polarisations' onsets lie close together: their spread, from where one reaches 1 per μm to where all do, is 0.08 eV.", "Up to 12 eV, the mean ε₂, smoothed, has 5 peaks, of which the lowest in energy and the most prominent are 2.4 at 6.0 eV, 3.1 at 8.1 eV, 5.4 at 9.8 eV and 10 at 11.3 eV.", "The onsets share the error of HSE06's gap. In our tests on crystals other than halides to which it gave 4 to 6 eV, HSE06 missed 14 measured band gaps by 0.4 eV on average, nearly always too narrow, and 28 edges of absorption by as much, either way.", "The remaining notes are on the crystal's structure and ground state.", "The crystal lies 23 meV per atom above another structure of this formula, a measured one (COD 9013413) in space group I4/mmm."]}, "run_times": {"this_property": ["HSE06 single point with band energies (12 atoms, 32 k-points, bands at 4 k-points): 14 s on 16 vCPUs (AMD EPYC).", "r²SCAN single point with independent-particle optics, 2 runs (12 atoms, 80 k-points): 16 s (1 k-point for the optics, 43 empty bands) and 8.8 min (61 empty bands) on 4 vCPUs (AMD EPYC).", "Together these used 40 vCPU-minutes."]}}